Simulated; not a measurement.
{"material": "amorphous Sb₂₄S₅₀Te₂₆", "nominal_atomic_percent": {"S": 50.0, "Sb": 24.0, "Te": 26.0}, "how_its_cells_were_made": "A learned potential (a NEP) cooled 6 melts of about 100 atoms (starting temperature 1200 K) at 0.7 K/ps, under 0.3 GPa, and another, PET-MAD, annealed them. VASP, in r²SCAN+rVV10 without spin, then relaxed each glass's atoms and volume at 0 K. The melts were cooled under a load, which was chosen to bring six trial glasses near their measured densities. So fast a quench leaves more disorder than a real glass has, and the composition may really crystallise or unmix.", "cell": "Number 6 of 6. One cell's values scatter about the glass's.", "atoms_in_the_cell": {"S": 50, "Sb": 24, "Te": 26}, "structure": {"method": "A learned potential's quench, last relaxed in r²SCAN+rVV10 by our DFT code.", "cubic_cell_side_angstrom": 14.291, "positions_angstrom": {"S": [[1.75, 5.4, 14.06], [5.89, 5.72, 3.48], [8.01, 9.63, 8.6], [8.15, 13.24, 7.96], [7.0, 6.42, 9.53], [13.12, 13.73, 0.99], [6.02, 2.26, 2.07], [7.58, 0.99, 11.18], [1.27, 7.74, 10.69], [11.89, 12.25, 4.16], [3.35, 2.37, 13.64], [3.8, 14.24, 11.31], [1.19, 0.24, 4.93], [8.49, 6.78, 6.25], [0.94, 2.38, 2.14], [8.89, 2.67, 4.4], [8.88, 1.07, 0.44], [1.59, 11.29, 5.07], [1.9, 7.26, 7.25], [6.04, 0.5, 5.29], [10.69, 10.56, 12.11], [11.34, 11.35, 8.88], [6.02, 9.2, 3.71], [11.33, 4.31, 6.88], [3.39, 3.26, 4.5], [7.39, 12.42, 13.09], [13.9, 2.42, 13.21], [0.4, 10.46, 8.14], [6.93, 3.8, 13.43], [5.02, 3.14, 10.33], [3.85, 7.88, 1.49], [9.1, 11.84, 1.76], [13.81, 4.87, 4.09], [9.08, 5.75, 2.09], [4.91, 5.52, 6.86], [8.16, 8.36, 13.73], [10.74, 7.56, 8.88], [3.29, 12.81, 7.9], [6.01, 11.79, 10.1], [12.29, 1.48, 5.25], [4.47, 8.78, 4.99], [7.83, 2.79, 7.73], [11.54, 2.93, 1.79], [4.35, 8.71, 9.29], [4.54, 10.16, 12.84], [5.56, 13.07, 1.9], [11.35, 7.51, 4.58], [11.75, 5.97, 13.8], [14.1, 5.14, 8.96], [4.69, 6.73, 12.33]], "Sb": [[3.56, 12.03, 10.31], [10.17, 4.33, 0.23], [13.6, 4.22, 1.63], [6.26, 7.58, 7.45], [3.83, 6.19, 4.75], [7.21, 0.35, 3.13], [5.54, 0.79, 9.74], [3.17, 3.91, 1.22], [6.86, 11.2, 0.88], [9.31, 5.62, 8.45], [7.35, 3.45, 11.03], [14.15, 7.7, 8.58], [3.04, 8.25, 13.44], [11.4, 4.96, 4.46], [6.54, 11.38, 7.63], [6.49, 1.42, 14.04], [0.93, 0.71, 0.24], [9.59, 13.13, 13.95], [3.02, 6.55, 9.36], [6.7, 2.89, 5.55], [5.92, 8.66, 11.28], [9.7, 8.94, 6.89], [1.5, 3.7, 12.26], [10.07, 2.11, 6.65]], "Te": [[10.87, 4.0, 11.0], [11.7, 9.75, 1.41], [11.2, 1.6, 9.57], [0.27, 13.6, 9.54], [0.75, 8.76, 3.22], [13.44, 13.43, 12.11], [11.36, 0.14, 3.57], [1.82, 11.29, 0.21], [13.38, 7.56, 1.31], [13.28, 5.48, 11.23], [0.05, 10.86, 12.46], [2.49, 10.6, 7.17], [9.63, 12.04, 10.5], [1.56, 2.61, 5.75], [0.06, 2.04, 9.09], [13.25, 8.7, 5.42], [2.77, 0.01, 3.17], [7.87, 10.42, 4.78], [9.72, 8.36, 11.88], [12.1, 13.28, 7.67], [3.67, 11.7, 3.76], [2.78, 2.54, 8.23], [14.01, 11.62, 2.15], [5.48, 6.11, 1.1], [9.65, 13.07, 6.0], [9.18, 8.09, 1.68]]}}, "density": {"method": "The volume that VASP's r²SCAN+rVV10 gave after the learned potential's quench.", "known_error": "It was about 4% under the measured density in 32 chalcogenide glasses and films.", "g_per_cm3": 4.46}, "thermal_conductivity": {"method": "Calculated by the harmonic theory of Allen and Feldman, in r²SCAN+rVV10 without spin, by our plane-wave PAW DFT code. That relaxed the cell's atoms again at its volume, to 0.003 eV/Å, and found its force constants by perturbation theory, at 300 eV and Γ. They were interpolated to 4×4×4 wavevectors, with the long-ranged forces of the Born charges. A mode's diffusivity sums its couplings to the others by the heat flux, and we gave that sum's delta function a Gaussian's standard deviation of 0.41 meV, which is four spacings of the lower half of the modes. The modes have Bose–Einstein statistics, and the structure is frozen at every temperature. Anharmonicity, the long free paths of sound waves, any electrons' heat and a film's interfaces are left out.", "known_error": "It usually reads low, and it failed its check on changes. For about 35 chalcogenide glasses and films at room temperature, it gave a median of about 0.75 of the measured value, and 0.6 to 1.15 for eight in ten. Most bulk selenides read about 0.7, as did Ge₂Sb₂Te₅, the best-measured film, while one laboratory's films and two Te-rich glasses mostly read high. It followed the changes among bulk Ge–Ga–Se glasses, but among like tellurides it did worse than assuming none. Other temperatures are unchecked, and many such glasses soften or crystallise below 600 K.", "at_300_k_w_per_m_k": 0.171, "along_x_y_and_z_at_300_k_w_per_m_k": [0.153, 0.172, 0.187], "by_temperature_w_per_m_k": {"100 K": 0.145, "150 K": 0.159, "200 K": 0.165, "250 K": 0.169, "300 K": 0.171, "400 K": 0.173, "500 K": 0.174, "600 K": 0.175}}, "run_times": ["r²SCAN+rVV10 relaxation, perturbation theory with a field and Allen–Feldman sums in our DFT code (100 atoms): 768 s on 16 vCPUs (AMD EPYC)."]}